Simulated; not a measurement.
{"formula": "Bi3AlS6", "space_group": "Cmc2_1", "property": "piezoelectric response", "method": {"name": "r²SCAN+rVV10, from the Berry phases and stresses of strained cells, the Born charges and the vibrations at Γ, at 0 K, with the response to a field in r²SCAN", "program": "dft", "known_error": "In our tests of r²SCAN on three crystals like wurtzite, d₃₃ was 2 to 20% from the measured one, and a soft crystal's coefficients, or those whose electrons' and atoms' parts largely cancel, can be much further off."}, "notes": ["The coefficients are the independent ones of one domain, in Voigt's notation, with x along a and y in the plane of a and b. e is for a held strain, and d for a free crystal. Both change sign in the inverted crystal.", "The values leave out spin–orbit coupling.", "The remaining notes are on the crystal's structure and ground state.", "Without spin–orbit coupling, the gap in r²SCAN+rVV10 of a compound of Pb, Bi or Po can be far wider than the real one, as it is in PbTe and Bi₂Te₃.", "With spin–orbit coupling a gap in r²SCAN+rVV10 is usually too narrow, so it needn't be nearer the real one than the gap without."], "values": {"largest_longitudinal_e_C_per_m2": 1.45, "largest_longitudinal_d_pC_per_N": 33.4, "largest_shear_d_pC_per_N": 76.5, "size_of_hydrostatic_d_pC_per_N": 16.2, "largest_longitudinal_g_mV_m_per_N": 60.6, "largest_thickness_coupling_k2_percent": 3.4, "largest_shear_thickness_coupling_k2_percent": 12.8, "largest_clamped_film_e31f_C_per_m2": 2.04, "largest_harvesting_figure_GPa": 6.9, "e_C_per_m2": {"e15": -1.39, "e24": -0.85, "e31": -1.26, "e32": -1.33, "e33": 0.58}, "d_pC_per_N": {"d15": -76.5, "d24": -45.4, "d31": -21.3, "d32": -20.9, "d33": 26.0}, "elastic_constants_GPa": {"C11": 98.4, "C12": 31.7, "C13": 57.6, "C22": 88.1, "C23": 45.8, "C33": 106, "C44": 18.6, "C55": 18.2, "C66": 14.9}}, "structure": {"cell": {"a": 10.965, "b": 13.591, "c": 6.534}, "sites": [["Bi", "4a", 0, 0.1032, 0], ["Bi", "8b", 0.1858, 0.396, 0.0675], ["Al", "4a", 0, 0.3018, 0.6145], ["S", "4a", 0, 0.2801, 0.2763], ["S", "4a", 0, 0.454, 0.7527], ["S", "8b", 0.1609, 0.027, 0.2866], ["S", "8b", 0.163, 0.2357, 0.7781]], "relaxed_in": "r²SCAN+rVV10", "starting_structure": "a calculated one from the Alexandria database"}, "ground_state": {"method": "r²SCAN+rVV10", "program": "dft", "energy_above_hull_meV_per_atom": 36, "magnetic_order": "none"}, "notes_on_the_results": {"notes": ["The longitudinal e is largest in size along (x, y, z) = (0.84, 0.00, 0.54), at −1.45 C/m². Of that, −0.16 comes from the electrons with the atoms held, and −1.29 from the atoms' shifts, to which the vibration at 72 cm⁻¹ (64% S, 23% Bi and 13% Al, by kinetic energy) gives −0.86.", "A plate's most nearly longitudinal thickness vibration has a coupling k² of up to 3.4%, with the plate's normal along (x, y, z) = (0.82, 0.00, 0.57). Along it, the static permittivity with the cell held is 68.6, and the stiffness against stretching is 97 GPa. A shear thickness vibration's k² is up to 12.8%, with the normal along a. Its motion is along (x, y, z) = (0.00, 0.00, 1.00), with an e of 1.39 C/m² in size and a stiffness at zero field of 18.2 GPa. The static permittivity along that normal is 82.1.", "In a film that its substrate holds in the plane, the transverse coefficient e₃₁,f, which is the charge on its faces for a stretch in the plane, is up to 2.04 C/m² in size, with the film's normal along (x, y, z) = (0.88, 0.00, 0.48). With that normal, e₃₁,f is +2.04 C/m² for a stretch along (x, y, z) = (−0.48, 0.00, 0.88), against −0.04 for one across that. Of the +2.04, +0.37 comes from the electrons with the atoms held, and +1.67 from the atoms' shifts, to which the vibration at 72 cm⁻¹ (64% S, 23% Bi and 13% Al, by kinetic energy) gives +1.45. The harvesting figure e₃₁,f²/ε is up to 6.9 GPa, with the normal along c, where e₃₁,f is 1.58 C/m² in size and the film's relative permittivity is 40.9.", "In size, the largest longitudinal d is 33.4 pC/N, along (x, y, z) = (0.86, 0.00, 0.51). The largest voltage coefficient g of a plate with electrodes on its faces, which is d over the free crystal's permittivity, both along its normal, is 60.6 mV m/N, along c. The largest shear coefficient of any cut is 76.5 pC/N in size, with the field along a, and the shear in a plane that contains the field. The hydrostatic coefficient, which is the polarisation that an equal pressure on all sides gives, is 16.2 pC/N in size. For a field along the polar axis, in whichever sense gives the larger result, the least of the three principal strain coefficients is −21.3 pC/N."]}, "run_times": {"this_property": ["r²SCAN+rVV10 finite-difference Γ-point phonons with their ground state (20 atoms, 36 k-points): 2.9 min on 16 vCPUs (AMD EPYC).", "r²SCAN DFPT permittivity and Born charges with their ground state (20 atoms, 36 k-points, further k-points of its own for the field's response): 43 s on 16 vCPUs (AMD EPYC).", "r²SCAN+rVV10 single point with Berry-phase polarisation, 7 runs (20 atoms, 80 k-points): 16 to 36 s each on 16 vCPUs, summing to 2.3 min.", "Together these used 95 vCPU-minutes."]}}